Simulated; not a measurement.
{"formula": "Y2MnCu3Ga4", "space_group": "P-4m2", "property": "relaxed structure and formation energy", "method": {"name": "r²SCAN", "program": "dft", "known_error": "On magnetic metals in our tests, it missed measured formation enthalpies by 0.08 eV per atom and volumes by 2% on average. Its competing phases and elements may have used any of our builds. Put on one zero, their energies agreed within 0.13 meV per atom in nine of ten, but about one magnetic run in fifty ended in another state."}, "notes": ["A learned potential took the relaxation's first steps, and DFT finished it. No distortion of lower symmetry was looked for, except any that an order of spins or orbitals brings, so the crystal may be unstable against one.", "The hull is built from a list of measured and predicted phases of these elements, in the same method. Most of those were relaxed by a learned potential and then loosely by DFT, which in a few left the potential's cell as it was.", "In our tests the cohesive energies of 22 transition metals missed by 0.4 eV per atom on average, and a compound carries its elements' errors in proportion.", "The states at the Fermi level are averaged over about 0.1 eV.", "A label such as Cu1 counts that element's sites, in the structure's order.", "Our list of phases has no other structure of this formula, so none was compared.", "r²SCAN can give a metal moments that are too large, or that the real one lacks, and can choose the wrong order."], "values": {"formation_energy_eV_per_atom": -0.473, "energy_above_hull_meV_per_atom": 25, "cohesive_energy_eV_per_atom": 3.92, "band_gap_eV": 0.0, "states_at_fermi_level_per_eV_per_atom": 0.43, "unenhanced_sommerfeld_coefficient_mJ_per_K2_per_mol_of_atoms": 1.02, "density_g_per_cm3": 6.78, "volume_Å3_per_atom": 17.19, "magnetic_order": "antiferromagnetic", "kind_of_order_is_decided_in_this_method": true, "net_moment_μB_per_formula_unit": 0.0, "dimensions_of_bonding": 3, "is_polar": false, "nearest_neighbours_Å": {"Cu–Ga": 2.38, "Mn–Ga": 2.51, "Y–Cu": 3.1}, "neighbours": {"Y": "6 Cu (4 at 3.10 and 2 at 3.36 Å), 8 Ga (4 at 3.10 and 4 at 3.27 Å) and 2 Mn at 3.36 Å", "Mn": "4 Ga at 2.51 Å, 4 Cu at 2.86 Å and 4 Y at 3.36 Å [distorted cuboctahedron]", "Cu1": "4 Ga at 2.51 Å, 4 Mn at 2.86 Å and 4 Y at 3.36 Å [distorted cuboctahedron]", "Cu2": "5 Ga (1 at 2.38 and 4 at 2.45 Å) and 4 Y at 3.10 Å", "Ga1 and Ga2": "4 Cu at 2.45 Å, 4 Ga at 2.86 Å and 4 Y at 3.27 Å [distorted cuboctahedron]", "Ga3": "3 Cu (1 at 2.38 and 2 at 2.51 Å), 2 Mn at 2.51 Å and 4 Y at 3.10 Å"}, "shortest_distances_of_other_pairs_Å": {"Cu–Cu": 3.98}, "lowest_mixture_of_other_formulas": [{"formula": "YCuGa2", "space_group": "Cmcm", "share_of_atoms": 0.7, "formation_energy_eV_per_atom": -0.596, "structure_is_by_analogy": true}, {"formula": "Mn2Cu", "space_group": "I4/mmm", "share_of_atoms": 0.15, "formation_energy_eV_per_atom": -0.118, "structure_is_from": "our own calculations"}, {"formula": "YCu3Ga2", "space_group": "Cmmm", "share_of_atoms": 0.15, "formation_energy_eV_per_atom": -0.417, "structure_is_by_analogy": true}], "energy_above_that_mixture_meV_per_atom": 25}, "structure": {"cell": {"a": 4.048, "c": 10.489}, "sites": [["Y", "2g", 0, 0.5, 0.2551], ["Mn", "1a", 0, 0, 0], ["Cu", "1b", 0.5, 0.5, 0], ["Cu", "2g", 0, 0.5, 0.632], ["Ga", "1c", 0.5, 0.5, 0.5], ["Ga", "1d", 0, 0, 0.5], ["Ga", "2g", 0, 0.5, 0.8585]], "relaxed_in": "r²SCAN", "before_relaxation": {"source": "a calculated one from the Alexandria database", "space_group": "P-4m2", "cell": {"a": 4.055, "c": 10.619}, "sites": [["Y", "2g", 0, 0.5, 0.2522], ["Mn", "1a", 0, 0, 0], ["Cu", "1b", 0.5, 0.5, 0], ["Cu", "2g", 0, 0.5, 0.6356], ["Ga", "1c", 0.5, 0.5, 0.5], ["Ga", "1d", 0, 0, 0.5], ["Ga", "2g", 0, 0.5, 0.862]]}}, "notes_on_the_results": {"notes": ["The formation energy is relative to hcp Y (ferromagnetic in r²SCAN, unlike the real metal; the moments lower that metal by about 40 meV per Y atom), antiferromagnetic δ-Mn (lower in r²SCAN than its usual form), fcc Cu and α-Ga."]}, "run_times": {"relaxation_and_ground_state": ["The learned potential PET-OMat, first guess at the structure, which DFT may not use (10 atoms): 10 s on 4 vCPUs (AMD EPYC).", "r²SCAN single point, 4 runs (10 atoms, spin-polarised): from 16 s (64 k-points) to 54 s (486 k-points) on 4 vCPUs (AMD EPYC), summing to 2.2 min.", "r²SCAN single point, 9 runs (spin-polarised): from 17 s (20 atoms, 128 k-points, light settings) to 71 s (20 atoms, 288 k-points) on 16 vCPUs (AMD EPYC), summing to 5.0 min.", "r²SCAN relaxation, 4 runs (spin-polarised): from 24 s (10 atoms, 256 k-points, 5 steps) to 95 s (20 atoms, 288 k-points, 4 steps) on 16 vCPUs (AMD EPYC), summing to 3.5 min.", "r²SCAN single point with band energies (20 atoms, 288 k-points, bands at 77 k-points, spin-polarised): 81 s on 16 vCPUs (AMD EPYC).", "Together these used 2.8 vCPU-hours."]}}